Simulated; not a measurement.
{"formula": "Sr(OH)2", "space_group": "Pnma", "property": "Seebeck coefficient against doping and temperature", "of": {"carriers": "electrons"}, "method": {"name": "Boltzmann equation at a constant relaxation time, on HSE06's bands with spin–orbit coupling, as our own script fitted them to its levels and r²SCAN's", "program": "Our DFT code and BoltzTraP2 26.3.1", "known_error": "In our only tests with gaps over 1 eV in r²SCAN, on three oxides and TiCoSb, whose gaps reach 2.2 eV, it fell short of all 14 measured coefficients, typically by a third. Our checks add no k-points between the lines that a note describes, so a value can occasionally be off by several times what they show, above all where many bands cross near an edge, as in a supercell."}, "notes": ["Each mass is that of one parabolic band with as many electrons and the same conductivity or Seebeck coefficient.", "The values without an axis are for grains of all orientations side by side.", "While one sign of carrier conducts, the coefficient depends on how the relaxation time changes with energy, and not on its length. The second set of values has scattering in proportion to the density of states, which in doped crystals missed measurements by more, nearly always falling short, and sometimes had the wrong sign.", "The highest power factor is sought among the dopings of 10¹⁷ to 10²¹ per cm³ that give the coefficient the carriers' own sign, and leave the Fermi level within 0.5 eV of the gap.", "Doping only moves the Fermi level in the static crystal's bands, which is crude at 10²¹ per cm³. Phonon drag and polarons are left out, and whether the crystal can be so doped or so heated isn't calculated.", "The remaining notes are on the crystal's structure and ground state.", "The gap in r²SCAN is typically 20 to 30% too narrow, by our tests."], "values": {"net_doping_per_cm3": [1e+18, 1e+19, 1e+20, 1e+21], "seebeck_coefficient_microvolt_per_K": {"300 K": [-395, -205, -64, null], "600 K": [-485, -290, -118, null], "900 K": [-538, -342, -159, null]}, "seebeck_coefficient_with_scattering_by_density_of_states_microvolt_per_K": {"300 K": [-350, -164, -41, null], "600 K": [-438, -244, -82, null], "900 K": [-489, -293, -117, null]}, "seebeck_coefficient_by_axis_microvolt_per_K": {"a": {"300 K": [null, null, -64, null], "600 K": [-485, -290, -118, null], "900 K": [-539, -342, -160, null]}, "b": {"300 K": [-395, -205, -64, null], "600 K": [-485, -290, -118, null], "900 K": [-538, -342, -159, null]}, "c": {"300 K": [-394, -204, -64, null], "600 K": [-485, -290, -118, null], "900 K": [-538, -341, -159, null]}}, "conductivity_over_relaxation_time_1e18_per_ohm_m_s": {"300 K": [0.06, 0.6, 5.7, null], "600 K": [0.058, 0.58, 5.6, null], "900 K": [0.057, 0.57, 5.5, null]}, "conductivity_over_relaxation_time_by_axis_1e18_per_ohm_m_s": {"a": {"300 K": [null, null, 5.5, null], "600 K": [0.056, 0.56, 5.4, null], "900 K": [0.055, 0.54, 5.3, null]}, "b": {"300 K": [0.065, 0.65, 6.2, null], "600 K": [0.064, 0.63, 6.1, null], "900 K": [0.062, 0.62, 6.0, null]}, "c": {"300 K": [0.057, 0.57, 5.4, null], "600 K": [0.055, 0.55, 5.3, null], "900 K": [0.054, 0.54, 5.2, null]}}, "fermi_level_above_the_conduction_band_bottom_eV": {"300 K": [-0.05, 0.02, 0.16, null], "600 K": [-0.16, -0.04, 0.15, null], "900 K": [-0.29, -0.11, 0.12, null]}, "conductivity_mass_in_electron_masses": {"300 K": [0.47, 0.47, 0.49, null], "600 K": [0.48, 0.49, 0.5, null], "900 K": [0.5, 0.5, 0.51, null]}, "seebeck_mass_in_electron_masses": {"300 K": [0.46, 0.46, 0.47, null], "600 K": [0.47, 0.47, 0.47, null], "900 K": [0.47, 0.47, 0.48, null]}, "highest_power_factor_over_relaxation_time_1e10_W_per_m_K2_s": {"300 K": 2.8, "600 K": 7.9, "900 K": 14}, "doping_at_that_power_factor_per_cm3": {"300 K": 3e+19, "600 K": 8e+19, "900 K": 1e+20}, "seebeck_coefficient_at_that_power_factor_microvolt_per_K": {"300 K": -128, "600 K": -135, "900 K": -136}, "gap_of_these_bands_eV": 5.92}, "structure": {"cell": {"a": 9.833, "b": 3.915, "c": 6.041}, "sites": [["Sr", "4c", 0.1602, 0.25, 0.102], ["O", "4c", 0.3737, 0.25, 0.8706], ["O", "4c", 0.3939, 0.25, 0.3473], ["H", "4c", 0.4093, 0.25, 0.1885], ["H", "4c", 0.4717, 0.25, 0.8718]], "relaxed_in": "r²SCAN", "starting_structure": "a calculated one from the Materials Project"}, "ground_state": {"method": "r²SCAN", "program": "our DFT code", "energy_above_hull_meV_per_atom": 0, "magnetic_order": "none"}, "notes_on_the_results": {"notes": ["The bands are r²SCAN's, corrected by a fit to HSE06's own levels at 42 k-points. Near the edges the fit misses a point that is left out of it by about 2 meV, on average.", "The bands have a gap of 5.92 eV, against a gap of 4.78 eV in r²SCAN with spin–orbit coupling.", "Within 0.3 eV of their bottom, the conduction bands have minima at Γ (one valley).", "The sums count the calculated bands' states within 1.2 eV of the band edges, with BoltzTraP2's limit on the Fermi function's argument (fd._FD_XMAX) set to 60. For the second set, our script finds the mean squared velocity at each energy in bins of 0.005 meV, on up to eight randomly shifted k-meshes.", "BoltzTraP2 interpolated the bands from 344 k-points that symmetry leaves distinct, and misses further points near the edges by about 1 meV. The crystal's lattice planes lie up to 9.8 Å apart, so each k-point near a band edge was put on a line of 12 across the zone, at right angles to those planes. As a check, the sums were repeated with lines of half as many, and with a Fourier series that is smoother from one line to the next, each time with other random shifts. That changes the given tables of Seebeck coefficients and conductivities by 5% or less, with a coefficient's size taken as at least 86 μV/K and at most 500. Any that it changes by over 5%, or doesn't give, is null, as is an axis's coefficient wherever its conductivity is. So is any mass or power factor that rests on one, or itself changes by over 10%, or whose best doping isn't settled.", "A Seebeck coefficient is also null where the Fermi level would lie over 0.5 eV beyond the gap, which wasn't calculated.", "The remaining notes are on the crystal's structure and ground state.", "An estimate puts this formula's other structure higher. It rests on a stored DFT result in ABINIT's r²SCAN, shifted by a fit to the scale of our DFT code's r²SCAN. Only the shift depends on a structure that a learned potential relaxed."]}, "run_times": {"this_property": ["Our DFT code, r²SCAN+SOC single point with band energies, 5 runs (20 atoms, 40 k-points): from 13 s (bands at 12 k-points) to 22 s (bands at 29 k-points) on 16 vCPUs (Intel Xeon), summing to 87 s.", "Gaussian-process model of a hybrid's correction to the bands, 3 runs: 1 to 2 s each on 4 vCPUs (Intel Xeon), summing to 5 s.", "Our DFT code, HSE06+SOC single point with band energies, 2 runs (20 atoms, 30 k-points, light settings): 1.7 min (bands at 12 k-points) and 1.9 min (bands at 18 k-points) on 16 vCPUs (Intel Xeon).", "Our DFT code, r²SCAN+SOC single point with band energies, 2 runs (20 atoms, 40 k-points, bands at 118 k-points): 74 to 87 s each on 16 vCPUs (Intel Xeon).", "BoltzTraP2, band interpolation and Boltzmann transport, 3 runs (20 atoms, 18 bands): from 22 s to 23 s (both of those: 344 irreducible k-points) on 4 vCPUs (AMD EPYC), summing to 68 s.", "BoltzTraP2, band interpolation and search for valleys (20 atoms, 18 bands, 114 irreducible k-points): 3 s on 4 vCPUs (AMD EPYC).", "Together these used 2.2 vCPU-hours."]}}